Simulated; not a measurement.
{"formula": "ZnS", "space_group": "F-43m", "property": "the thermal expansion, the Grüneisen parameter, and the volume and bulk modulus when warm", "method": {"name": "quasi-harmonic phonons, starting from the crystal as relaxed in r²SCAN", "program": "The DFT code; the learned potential PET-OMAD; the learned potential PET-MAD; the learned potential PET-OMat", "settings": {"functional": "PBEsol", "axes": false}, "run_in": "PBEsol", "by_quantity": ["bulk modulus: PBEsol, Reuss's bound at 300 K, on the crystal relaxed again in that", "Grüneisen parameter, linear thermal expansion: PBEsol, quasi-harmonic to first order, at 300 K, on the crystal relaxed again in that", "heat capacity: PBEsol, quasi-harmonic to first order, at constant pressure, with the electrons' part, if any, at 300 K, on the crystal relaxed again in that", "mean linear thermal expansion: PBEsol, quasi-harmonic to first order, on the crystal relaxed again in that"], "in_general": "Phonons at a few wavevectors are calculated with the crystal pulled and pushed, after relaxing it in the chosen functional. Grüneisen's relation gives the expansion, at the volume of 0 K. Further anharmonicity and magnetic disorder are left out. For 50 simple crystals at 300 K, PBEsol and r²SCAN were typically 5–10% off measurement, and one time in ten a quarter off (Adachi, 2009; Corruccini and Gniewek, 1961; others). The DFT code gives the forces and stresses. Our own scripts take the compliance and the phonons by finite differences, and sum over the modes. Learned potentials, on structures that they relaxed, usually guide the choice of wavevectors and swelling.", "caveats": ["Learned potentials only chose its wavevectors and screened its stability.", "This first-order formula was chosen here over the full quasi-harmonic one because it matched measured expansions better, and this crystal may have been among those compared."]}, "caution": "Some of these results are doubtful; see the notes after them.", "values": {"mean_linear_thermal_expansion_at_300_K_by_PBEsol_in_10⁻⁶/K": 6.8, "mean_linear_thermal_expansion_from_300_to_1000_K_by_PBEsol_in_10⁻⁶/K": 7.7, "mean_Grüneisen_parameter_at_300_K_by_PBEsol": 0.82, "thermal_pressure_coefficient_at_300_K_by_PBEsol_in_MPa/K": 1.58, "Reuss_bulk_modulus_at_300_K_by_PBEsol_in_GPa": "76.5 (and 79.0 at 0 K without vibrations)", "heat_capacity_at_constant_pressure_at_300_K_by_PBEsol_in_J/(K·mol_of_atoms)": 22.6, "volume_at_300_K_with_vibrations_by_PBEsol_in_Å³_per_atom": "19.37 (and 19.21 without them)", "mean_linear_thermal_expansion_at_300_K_in_the_full_quasi-harmonic_approximation_by_PBEsol_in_10⁻⁶/K": 7.0, "share_of_the_positive_part_of_the_expansion_at_300_K_that_modes_with_a_negative_Grüneisen_parameter_cancel_by_PBEsol_in_%": 14}, "structure": {"cell": {"a": 5.39}, "sites": [["Zn", "4a", 0, 0, 0], ["S", "4c", 0.25, 0.25, 0.25]], "relaxed_in": "r²SCAN", "starting_structure": "a measured one from the Crystallography Open Database"}, "notes_on_the_results": {"notes": ["Thermal expansion, quasi-harmonic to first order, in the DFT code with PBEsol, after relaxing the crystal again in that method, to 19.21 Å³ per atom. The phonons are frozen waves at 6 special wavevectors, in supercells of up to 12 atoms, with the crystal pulled and pushed by up to 0.8%. As a check, a set that samples the zone more coarsely (5 special wavevectors, in supercells of up to 8 atoms) gives a mean coefficient of 6.9 × 10⁻⁶/K and a mean Grüneisen parameter of 0.83. Both sets were chosen by the learned potentials PET-OMAD and PET-MAD, which give 6.5 and 7.4 × 10⁻⁶/K for the mean coefficient, on structures that the potentials relaxed and DFT didn't.", "At 300 K the mean linear coefficient is 6.8 × 10⁻⁶/K. The mean coefficient is 1.9 at 100 K, 5.5 at 200 K, 7.3 at 400 K, 7.6 at 500 K, 7.8 at 700 K, 8.0 at 1000 K and 8.0 at 1300 K, and averages 7.7 from 300 to 1000 K. The modes and the stiffness are kept as at 0 K, so a real crystal's coefficient usually rises further when hot.", "At 300 K the coefficient is the mean Grüneisen parameter, 0.82, times the heat capacity, 1.94 J/(K cm³), over three times the bulk modulus, 77.4 GPa by Reuss's bound, all at the volume that zero-point motion gives at 0 K. The first two multiply to the thermal pressure coefficient, by which the pressure rises at fixed volume: 1.58 MPa/K. The full quasi-harmonic approximation, which lets the crystal soften as it swells and here, as a simplification, takes each frequency as a straight line in the strain, gives 7.0 × 10⁻⁶/K, and in insulators tends to overshoot.", "The lowest third of the modes, at 87 cm⁻¹ on average and with 80% of their kinetic energy on Zn, have a Grüneisen parameter of −0.29, and add −0.9 × 10⁻⁶/K to the mean coefficient. For the middle third (233 cm⁻¹, 57% on Zn) those are 1.38 and 3.8, and for the highest (319 cm⁻¹, 87% on S) 1.52 and 3.9. In the coarser set of wavevectors the parameters differ from these by up to 0.05, and the frequencies by up to 3%. Modes with a negative Grüneisen parameter cancel 14% of what the rest adds. In the coarser set that share is 14%.", "Zero-point motion changes the static crystal's volume by +0.54%, and warming to 300 K by a further +0.31%, which makes 19.37 Å³ per atom. That takes the bulk modulus from the static crystal's 79.0 GPa to 76.5. The heat capacity at 300 K is 22.5 J/(K·mol of atoms) at constant volume, and 22.6 at constant pressure.", "The calculated modes' frequencies follow, in cm⁻¹ at the volume of 0 K, with each one's Grüneisen parameter under an even pressure in brackets. At q = (1/6, 1/6, 1/6), which stands for 7.4% of the zone: 2 × 43 (−0.50), 99 (1.13), 2 × 281 (1.78), 336 (1.18). At L, which stands for 3.7% of the zone: 2 × 70 (−1.23), 194 (0.86), 2 × 291 (1.82), 333 (1.41). At q = (1/2, 1/6, 1/6), which stands for 22.2% of the zone: 75 (−0.55), 84 (0.02), 153 (1.12), 293 (1.78), 295 (1.73), 333 (1.27). At q = (1/2, 1/2, 1/6), which stands for 22.2% of the zone: 76 (−0.79), 99 (0.11), 177 (1.05), 291 (1.82), 302 (1.59), 334 (1.44). At q = (5/6, 1/6, 1/6), which stands for 22.2% of the zone: 89 (−0.78), 104 (−0.09), 196 (1.15), 305 (1.78), 306 (1.52), 330 (1.49). At q = (5/6, 1/2, 1/6), which stands for 22.2% of the zone: 94 (−0.24), 115 (0.11), 187 (1.19), 300 (1.54), 308 (1.64), 335 (1.57). Here q is in the reciprocal axes of the conventional cell.", "In DFT the crystal is stable at the wavevectors that were calculated, near the volume that zero-point motion gives it, and hasn't been tested elsewhere. It is stable throughout the zone in the learned potentials PET-OMAD, PET-MAD and PET-OMat, on structures that the potentials relaxed and DFT didn't. Left out are defects, melting and other changes of phase, and any anharmonicity beyond the modes' shift with strain."]}, "run_times": {"this_calculation": ["PBEsol single point, 66 runs: from 1 s (2 atoms, 8×8×8 k-mesh) to 68 s (12 atoms, 112 k-points) on 4 vCPUs (Intel Xeon), summing to 37 min.", "PBEsol relaxation (2 atoms, 6×6×6 k-mesh, 4 steps): 6 s on 4 vCPUs (Intel Xeon).", "The learned potential PET-OMAD, relaxation, and quasi-harmonic phonons in supercells (2-atom unit cell): 19 s on 4 vCPUs (AMD EPYC).", "The learned potential PET-MAD, relaxation, and quasi-harmonic phonons in supercells (2-atom unit cell): 27 s on 4 vCPUs (AMD EPYC).", "The learned potential PET-OMat, relaxation, and quasi-harmonic phonons in supercells (2-atom unit cell): 19 s on 4 vCPUs (AMD EPYC).", "Together these used 2.5 vCPU-hours."]}}